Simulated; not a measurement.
{"formula": "La3PTe2", "space_group": "C2/c", "property": "band gap", "method": {"name": "HSE06, without phonons or spin–orbit coupling, but for the values that name the coupling", "program": "dft", "known_error": "In our tests HSE06 closed several narrow gaps, of up to 0.3 eV, and an optical one of 0.75 eV. A zero can also be false where the real crystal has a lower symmetry."}, "notes": ["The calculation keeps the crystal's symmetry, so it could miss a gap that needs orbitals or charges to order, or atoms to pair."], "structure": {"cell": {"a": 7.841, "b": 13.371, "c": 7.67, "beta": 109.43}, "sites": [["La", "4c", 0.25, 0.25, 0], ["La", "8f", 0.2161, 0.0737, 0.4964], ["P", "4e", 0, 0.9125, 0.25], ["Te", "4e", 0, 0.2589, 0.25], ["Te", "4e", 0, 0.5813, 0.25]], "relaxed_in": "r²SCAN+rVV10", "starting_structure": "a calculated one from the Alexandria database"}, "values": {"band_gap_eV": 0.0, "band_gap_with_spin_orbit_eV": 0.0}, "ground_state": {"method": "r²SCAN+rVV10", "program": "dft", "energy_above_hull_meV_per_atom": 26, "band_gap_eV": 0.0, "band_gap_with_spin_orbit_eV": 0.0, "magnetic_order": "none"}, "notes_on_the_results": {"notes": ["When HSE06 is made self-consistent with spin–orbit coupling, there is still no gap.", "The remaining notes are on the crystal's structure and ground state.", "Another structure of this formula, one from Alexandria in space group C2/m, lies 26 meV per atom below the crystal."]}, "run_times": {"this_property": ["HSE06 single point with band energies (12 atoms, 36 k-points, bands at 8 k-points): 69 s on 16 vCPUs (Intel Xeon).", "r²SCAN+SOC single point with band energies (12 atoms, 80 k-points, with a search for the band edges over many further k-points): 2.0 min on 16 vCPUs (Intel Xeon).", "HSE06+SOC single point with band energies (12 atoms, 36 k-points, bands at 4 k-points): 4.6 min on 32 vCPUs (Intel Xeon).", "r²SCAN single point (12 atoms, 3×3×3 k-mesh): 14 s on 4 vCPUs (Intel Xeon).", "r²SCAN single point (12 atoms, 294 k-points): 19 s on 16 vCPUs (Intel Xeon).", "r²SCAN single point with band energies (12 atoms, 5×5×5 k-mesh, bands at 185 k-points): 38 s on 16 vCPUs (Intel Xeon).", "Together these used 3.6 vCPU-hours."]}}